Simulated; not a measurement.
{"formula": "C4H12N18O4Zn", "space_group": "P2_1/c", "property": "electric field gradients and quadrupole couplings", "method": {"name": "r²SCAN+rVV10", "program": "dft", "known_error": "In our tests on 74 crystals, 83 quadrupole couplings of various elements lay typically 10% from the measured ones, and within 25% four times in five, though small ones can be far off."}, "notes": ["The gradients are for atoms at rest. Vzz is the tensor's principal value of largest size. A coupling is the size of eQVzz/h, for the isotope's tabulated quadrupole moment Q (Stone, IAEA, INDC(NDS)-0833, 2021). A site's number counts its element's sites in the structure's order.", "Our tests had no ²H, and no ¹⁴N in a molecule. Where water or a CH₃, NH₃ or NH₄ group turns, a measured coupling is an average, and can be far smaller.", "The remaining notes are on the crystal's structure and ground state.", "In a crystal of molecules, the gap in r²SCAN+rVV10 was typically 35 to 45% narrower than by G₀W₀ in our tests."], "caution": "Some of these results are doubtful; see the notes after them.", "structure": {"cell": {"a": 7.399, "b": 15.022, "c": 6.603, "beta": 107.47}, "sites": [["Zn", "2a", 0, 0, 0], ["C", "4e", 0.2588, 0.1725, 0.0829], ["C", "4e", 0.4289, 0.0398, 0.2201], ["O", "4e", 0.0378, 0.5434, 0.2123], ["O", "4e", 0.3588, 0.7361, 0.9946], ["N", "4e", 0.0101, 0.7044, 0.641], ["N", "4e", 0.0733, 0.2211, 0.4188], ["N", "4e", 0.0989, 0.1359, 0.9577], ["N", "4e", 0.2432, 0.2387, 0.5587], ["N", "4e", 0.2883, 0.5186, 0.6456], ["N", "4e", 0.3707, 0.5983, 0.6839], ["N", "4e", 0.4099, 0.1307, 0.2126], ["N", "4e", 0.4056, 0.0011, 0.6957], ["N", "4e", 0.4494, 0.0878, 0.7214], ["H", "4e", 0.0079, 0.6046, 0.1644], ["H", "4e", 0.158, 0.5284, 0.1857], ["H", "4e", 0.2486, 0.7152, 0.8826], ["H", "4e", 0.3237, 0.708, 0.5491], ["H", "4e", 0.3319, 0.1843, 0.6272], ["H", "4e", 0.517, 0.169, 0.3154]], "relaxed_in": "r²SCAN+rVV10", "starting_structure": "a measured one from the Crystallography Open Database"}, "values": {"sites": {"Zn": {"Vzz_1e21_V_per_m2": -4.89, "asymmetry": 0.77, "isotope": "67Zn", "quadrupole_coupling_size_MHz": 14.4, "highest_NQR_line_MHz": 3.97}, "C1": {"Vzz_1e21_V_per_m2": -1.07, "asymmetry": 0.73}, "C2": {"Vzz_1e21_V_per_m2": -0.9, "asymmetry": 0.15}, "O1": {"Vzz_1e21_V_per_m2": -14.2, "asymmetry": 0.65, "isotope": "17O", "quadrupole_coupling_size_MHz": 8.81, "highest_NQR_line_MHz": 2.47}, "O2": {"Vzz_1e21_V_per_m2": -13.5, "asymmetry": 0.81, "isotope": "17O", "quadrupole_coupling_size_MHz": 8.37, "highest_NQR_line_MHz": 2.29}, "N1": {"Vzz_1e21_V_per_m2": -9.18, "asymmetry": 0.47, "Vzz_axis": "at 53° to its shortest bond (to N)", "isotope": "14N", "quadrupole_coupling_size_MHz": 4.53, "highest_NQR_line_MHz": 3.94}, "N2": {"Vzz_1e21_V_per_m2": -8.15, "asymmetry": 0.85, "Vzz_axis": "at 46° to its shortest bond (to N)", "isotope": "14N", "quadrupole_coupling_size_MHz": 4.03, "highest_NQR_line_MHz": 3.87}, "N3": {"Vzz_1e21_V_per_m2": 7.09, "asymmetry": 0.69, "Vzz_axis": "at 47° to its shortest bond (to C)", "isotope": "14N", "quadrupole_coupling_size_MHz": 3.5, "highest_NQR_line_MHz": 3.23}, "N4": {"Vzz_1e21_V_per_m2": 6.11, "asymmetry": 0.89, "Vzz_axis": "at 84° to the line to its nearest atom, an H", "isotope": "14N", "quadrupole_coupling_size_MHz": 3.02, "highest_NQR_line_MHz": 2.94}, "N5": {"Vzz_1e21_V_per_m2": 6.25, "asymmetry": 0.74, "Vzz_axis": "along b", "isotope": "14N", "quadrupole_coupling_size_MHz": 3.09, "highest_NQR_line_MHz": 2.89}, "N6": {"Vzz_1e21_V_per_m2": -8.4, "asymmetry": 0.65, "Vzz_axis": "at 52° to its shortest bond (to N)", "isotope": "14N", "quadrupole_coupling_size_MHz": 4.15, "highest_NQR_line_MHz": 3.79}, "N7": {"Vzz_1e21_V_per_m2": -8.69, "asymmetry": 0.61, "Vzz_axis": "at 89° to the line to its nearest atom, an H", "isotope": "14N", "quadrupole_coupling_size_MHz": 4.3, "highest_NQR_line_MHz": 3.88}, "N8": {"Vzz_1e21_V_per_m2": -7.17, "asymmetry": 0.86, "Vzz_axis": "at 41° to its shortest bond (to C)", "isotope": "14N", "quadrupole_coupling_size_MHz": 3.55, "highest_NQR_line_MHz": 3.42}, "N9": {"Vzz_1e21_V_per_m2": -7.65, "asymmetry": 0.75, "Vzz_axis": "at 53° to its shortest bond (to N)", "isotope": "14N", "quadrupole_coupling_size_MHz": 3.78, "highest_NQR_line_MHz": 3.54}, "H1": {"Vzz_1e21_V_per_m2": 3.61, "asymmetry": 0.13, "isotope": "2H", "quadrupole_coupling_size_MHz": 0.249, "highest_NQR_line_MHz": 0.195}, "H2": {"Vzz_1e21_V_per_m2": 3.31, "asymmetry": 0.15, "isotope": "2H", "quadrupole_coupling_size_MHz": 0.228, "highest_NQR_line_MHz": 0.18}, "H3": {"Vzz_1e21_V_per_m2": 3.74, "asymmetry": 0.11, "isotope": "2H", "quadrupole_coupling_size_MHz": 0.258, "highest_NQR_line_MHz": 0.201}, "H4": {"Vzz_1e21_V_per_m2": 3.45, "asymmetry": 0.14, "isotope": "2H", "quadrupole_coupling_size_MHz": 0.238, "highest_NQR_line_MHz": 0.187}, "H5": {"Vzz_1e21_V_per_m2": 1.91, "asymmetry": 0.24, "isotope": "2H", "quadrupole_coupling_size_MHz": 0.132, "highest_NQR_line_MHz": 0.107}, "H6": {"Vzz_1e21_V_per_m2": 2.18, "asymmetry": 0.32, "isotope": "2H", "quadrupole_coupling_size_MHz": 0.15, "highest_NQR_line_MHz": 0.125}}}, "ground_state": {"method": "r²SCAN+rVV10", "program": "dft", "energy_above_hull_meV_per_atom": 217, "magnetic_order": "none"}, "notes_on_the_results": {"notes": ["By Löwdin's projections, N1's p orbital along the axis of Vzz holds 1.47 electrons, and the two across it 1.06 each on average; N6's p orbital along the axis of Vzz holds 1.46 electrons, and the two across it 1.08 each on average; N7's p orbital along the axis of Vzz holds 1.62 electrons, and the two across it 1.24 each on average. These counts move charge from anions to cations, so they compare only between sites with like neighbours, and to about 0.03 electron. In our tests such counts followed large changes of a gradient, but not always those of about 10%.", "Where the asymmetry is near 1, Vzz's sign and axis say little.", "The remaining notes are on the crystal's structure and ground state.", "Its volume ends 6% smaller than in the measured structure from which it began. The calculation leaves out thermal and zero-point expansion."]}, "run_times": {"this_property": ["r²SCAN+rVV10 single point with electric field gradients (78 atoms, 60 k-points): 38 s on 16 vCPUs (Intel Xeon).", "r²SCAN+rVV10 single point (78 atoms, 60 k-points): 59 s on 16 vCPUs (Intel Xeon).", "Together these used 26 vCPU-minutes."]}}